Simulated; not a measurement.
{"formula": "La2YBi3", "space_group": "I4/mmm", "property": "band gap", "method": {"name": "HSE06, without phonons or spin–orbit coupling, but for the values that name the coupling", "program": "dft", "known_error": "In our tests HSE06 closed several narrow gaps, of up to 0.3 eV, and an optical one of 0.75 eV. A zero can also be false where the real crystal has a lower symmetry."}, "caution": "The crystal's structure or ground state is in some doubt; see the notes after the results.", "structure": {"cell": {"a": 4.618, "c": 19.525}, "sites": [["La", "4e", 0, 0, 0.3337], ["Y", "2a", 0, 0, 0], ["Bi", "2b", 0, 0, 0.5], ["Bi", "4e", 0, 0, 0.1632]], "relaxed_in": "r²SCAN+rVV10", "starting_structure": "a calculated one from the Alexandria database"}, "values": {"band_gap_eV": 0.0, "band_gap_with_spin_orbit_eV": 0.0}, "ground_state": {"method": "r²SCAN+rVV10", "program": "dft", "energy_above_hull_meV_per_atom": 22, "band_gap_eV": 0.0, "band_gap_with_spin_orbit_eV": 0.0, "magnetic_order": "none"}, "notes_on_the_results": {"notes": ["The valence and conduction bands overlap, by at least 0.57 eV.", "When HSE06 is made self-consistent with spin–orbit coupling, any gap is still under 0.05 eV.", "The remaining notes are on the crystal's structure and ground state.", "Another structure of this formula, one from OQMD in space group P-3m1, lies 16 meV per atom below the crystal.", "Spin–orbit coupling takes the ground state's density of states at the Fermi level from 0.10 to 0.16 per eV per atom."]}, "run_times": {"this_property": ["HSE06 single point with band energies (6 atoms, 64 k-points, bands at 2 k-points): 17 s on 16 vCPUs (AMD EPYC).", "HSE06+SOC single point with band energies (6 atoms, 64 k-points, bands at 2 k-points): 1.7 min on 16 vCPUs (AMD EPYC).", "Together these used 32 vCPU-minutes."]}}